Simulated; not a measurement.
{"formula": "La2Cl5", "space_group": "P2_1/m", "property": "relaxed structure and formation energy", "method": {"name": "r²SCAN+rVV10", "program": "dft", "known_error": "On compounds with a large volume per atom in our tests, it missed measured formation enthalpies by 0.06 eV per atom and volumes by 1.7% on average. Its competing phases and elements may have used any of our builds. Put on one zero, their energies agreed within 0.13 meV per atom in nine of ten, but about one magnetic run in fifty ended in another state."}, "notes": ["A learned potential took the relaxation's first steps, and DFT finished it. No distortion of lower symmetry was looked for, except any that an order of spins or orbitals brings, so the crystal may be unstable against one.", "The hull is built from a list of measured and predicted phases of these elements, in the same method. Most of those were relaxed by a learned potential and then loosely by DFT, which in a few left the potential's cell as it was.", "A label such as La1 counts that element's sites, in the structure's order.", "The formation energy is relative to double hcp La and Cl₂ molecules.", "Our list of phases has no other structure of this formula, so none was compared.", "Its gap is called direct or indirect in the zone of the magnetic cell, which is twice as large as the crystal's primitive cell and folds its bands.", "r²SCAN+rVV10 can choose the wrong magnetic order, or give one to a crystal that really has none."], "caution": "Some of these results are doubtful; see the notes after them.", "values": {"formation_energy_eV_per_atom": -2.731, "energy_above_hull_meV_per_atom": 9, "cohesive_energy_eV_per_atom": 4.88, "band_gap_eV": 0.87, "gap_is_direct": false, "least_direct_gap_eV": 0.95, "density_g_per_cm3": 3.9, "volume_Å3_per_atom": 27.66, "magnetic_order": "antiferromagnetic", "kind_of_order_is_decided_in_this_method": false, "net_moment_μB_per_formula_unit": 0.0, "dimensions_of_bonding": 3, "is_polar": false, "nearest_neighbours_Å": {"La–Cl": 2.86}, "neighbours": {"La1": "8 Cl at 2.90 to 3.07 Å", "La2": "7 Cl at 2.86 to 2.96 Å", "Cl1, Cl2, Cl3 and Cl4": "3 La at 2.89 to 3.07 Å", "Cl5": "3 La (1 at 2.86 and 2 at 2.92 Å)"}, "lowest_mixture_of_other_formulas": [{"formula": "LaCl3", "space_group": "P6_3/m", "share_of_atoms": 0.857, "formation_energy_eV_per_atom": -2.871, "structure_is_from": "the Materials Project"}, {"formula": "LaCl", "space_group": "P6_3/mmc", "share_of_atoms": 0.143, "formation_energy_eV_per_atom": -1.954, "structure_is_by_analogy": true}], "energy_above_that_mixture_meV_per_atom": 9}, "structure": {"cell": {"a": 7.339, "b": 4.164, "c": 12.683, "beta": 92.62}, "sites": [["La", "2e", 0.0651, 0.25, 0.3369], ["La", "2e", 0.569, 0.25, 0.8393], ["Cl", "2e", 0.1486, 0.25, 0.5684], ["Cl", "2e", 0.3126, 0.25, 0.0128], ["Cl", "2e", 0.6795, 0.25, 0.2318], ["Cl", "2e", 0.6576, 0.25, 0.6191], ["Cl", "2e", 0.9572, 0.25, 0.8243]], "relaxed_in": "r²SCAN+rVV10", "before_relaxation": {"source": "a calculated one, made by putting other elements into a structure from the Materials Project or the Crystallography Open Database and relaxing it with the learned potential PET-OMat", "space_group": "P2_1/m", "cell": {"a": 7.512, "b": 4.163, "c": 12.972, "beta": 90.68}, "sites": [["La", "2e", 0.0579, 0.25, 0.3367], ["La", "2e", 0.5716, 0.25, 0.8402], ["Cl", "2e", 0.1478, 0.25, 0.5648], ["Cl", "2e", 0.3173, 0.25, 0.016], ["Cl", "2e", 0.6694, 0.25, 0.23], ["Cl", "2e", 0.6712, 0.25, 0.6259], ["Cl", "2e", 0.9547, 0.25, 0.8214]]}}, "notes_on_the_results": {"notes": ["Through its 8 Cl, La1 shares faces with 2 La, edges with 4 La, and corners with 2 La. Through its 7 Cl, La2 shares edges with 6 La, and corners with 2 La.", "The magnetic order is undecided, since the lowest states are too close to rank with confidence.", "The gap depends on the order: in r²SCAN+rVV10 and on the same k-points, another state, with a net moment of 1.0 μB per formula unit, has a gap that is 0.20 eV narrower.", "Where a spin is spread over several atoms, as here, the gap in r²SCAN+rVV10 was typically about half of HSE06's in our tests."]}, "run_times": {"relaxation_and_ground_state": ["The learned potential PET-MAD, first guess at the structure, which DFT may not use (14 atoms): 15 s on 4 vCPUs (Intel Xeon).", "r²SCAN+rVV10 single point, 8 runs (14 atoms): from 13 s to 44 s (both of those: 30 k-points, spin-polarised, light settings) on 4 vCPUs, summing to 3.3 min.", "r²SCAN+rVV10 single point, 28 runs (spin-polarised): from 5 s (14 atoms, 36 k-points, light settings) to 24 s (28 atoms, 60 k-points) on 16 vCPUs, summing to 5.0 min.", "r²SCAN+rVV10 relaxation (14 atoms, 60 k-points, spin-polarised, 6 steps): 20 s on 16 vCPUs (AMD EPYC).", "r²SCAN+rVV10 single point with band energies, 2 runs (28 atoms, 60 k-points, spin-polarised): 31 s (bands at 20 k-points) and 66 s (bands at 86 k-points) on 16 vCPUs (AMD EPYC).", "Together these used 2.1 vCPU-hours."]}}